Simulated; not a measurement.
{"formula": "SrN2", "space_group": "I4/mmm", "property": "altermagnetism and spin splitting", "method": {"name": "r²SCAN", "program": "dft", "known_error": "Its classing of a given order agreed with a second analysis for all 137 antiferromagnets in our tests, so it is as sure as the calculated order and structure."}, "notes": ["The remaining notes are on the crystal's structure and ground state.", "The measured crystal that matches it was made under high pressure, and may be only metastable at normal pressure.", "r²SCAN makes azides too stable beside N₂. So an azide can seem stable though the real one would release energy by giving off N₂."], "caution": "The crystal's structure or ground state is in some doubt; see the notes after the results.", "structure": {"cell": {"a": 3.832, "c": 6.302}, "sites": [["Sr", "2a", 0, 0, 0], ["N", "4e", 0, 0, 0.4001]], "relaxed_in": "r²SCAN", "starting_structure": "a measured one from the Crystallography Open Database"}, "values": {"is_altermagnet": false, "largest_spin_moment_within_a_sphere_μB": 0.27}, "ground_state": {"method": "r²SCAN", "program": "dft", "energy_above_hull_meV_per_atom": 0, "magnetic_order": "antiferromagnetic"}, "notes_on_the_results": {"notes": ["In the calculated order, spins are parallel out to 1.26 Å, and opposed in all of the N–N pairs at 3.30 Å and in none at 3.83 Å. The real crystal's pattern can be another.", "It isn't an altermagnet, since a translation takes one spin's atoms to the other's, which makes the two spins' bands the same at every k-point. None of the orders that were searched is one.", "The remaining notes are on the crystal's structure and ground state.", "Only some starts reach its moments, and DFT often gives such a metal moments that the real one lacks, so this one's may not be real.", "The ground state's bands, in r²SCAN, touch or overlap only slightly, and that functional can close a real gap."]}}